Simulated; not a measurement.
{"formula": "CaV2O6", "space_group": "C2/m", "property": "relaxed structure and ground state", "method": {"name": "revPBE", "program": "dft", "in_general": "The crystal is relaxed with density functional theory in a plane-wave PAW code, using revPBE, a GGA functional, with spin. DFT starts from a learned potential's guess (PET-MAD or PET-OMat) where that lies near the starting structure, and from the starting structure too where the guess goes far. A few collinear magnetic orders are tried wherever a moment survives, and the relaxation keeps the starting symmetry unless such an order lowers it. All this is at 0 K, for perfectly ordered crystals, without zero-point energy, spin–orbit coupling, a Hubbard U or long-range dispersion forces."}, "structure": {"cell": {"a": 11.018, "b": 3.678, "c": 7.29, "beta": 99.98}, "sites": [["Ca", "2a", 0, 0, 0], ["V", "4i", 0.2573, 0, 0.6778], ["O", "4i", 0.1354, 0, 0.7783], ["O", "4i", 0.2352, 0, 0.3975], ["O", "4i", 0.3859, 0, 0.8439]], "relaxed_in": "revPBE", "starting_structure": "a calculated one from the Materials Project", "before_relaxation": {"space_group": "C2/m", "cell": {"a": 10.053, "b": 3.643, "c": 7.138, "beta": 104.05}, "sites": [["Ca", "2a", 0, 0, 0], ["V", "4i", 0.2327, 0, 0.6695], ["O", "4i", 0.0832, 0, 0.723], ["O", "4i", 0.2498, 0, 0.3978], ["O", "4i", 0.3567, 0, 0.8769]]}}, "values": {"volume_Å3_per_atom": 16.16, "density_g_per_cm3": 2.72, "formation_energy_eV_per_atom": -2.514, "band_gap_eV": 2.73, "least_direct_gap_eV": 2.82, "magnetic_order": "none"}, "notes_on_the_results": {"notes": ["Relaxed CaV₂O₆: space group C2/m, 9 atoms in the primitive cell, 16.16 Å³ per atom, 2.72 g/cm³", "Neighbours: Ca has 6 O (2 at 2.38 and 4 at 2.40 Å) [CaO₆ octahedron, angles 80 to 100°]. V has 5 O (2 at 1.64 to 1.70 and 3 at 1.93 to 2.02 Å, the nearest two 109° apart). O1 has 1 V at 1.64 Å and 1 Ca at 2.38 Å. O2 has 3 V (2 at 1.93 and 1 at 2.02 Å). O3 has 1 V at 1.70 Å and 2 Ca at 2.40 Å. The shortest V–V distance is 3.16 Å, Ca–Ca 3.68 Å and Ca–V 3.72 Å.", "DFT ends in this structure both from the starting structure and from a learned potential's guess.", "Formation energy: −2.514 eV per atom, from fcc Ca (space group Fm-3m), bcc V (space group Im-3m) and O₂ molecules.", "Magnetism: no moments survive from a start with parallel spins.", "Band gap (revPBE): 2.73 eV, indirect, from the zone-boundary point k = (0, 0, 0.5) to a point near k = (0.7, 0.44, −0.13). The least direct gap is 2.82 eV, at a point near k = (0.13, 0.51, 0.05). Here k is in the reciprocal axes of the conventional cell."]}, "run_times": {"this_calculation": ["revPBE single point, 3 runs (9 atoms): from 5 s (80 k-points, spin-polarised) to 14 s (288 k-points) on 4 vCPUs, summing to 25 s.", "revPBE relaxation, 3 runs (9 atoms): from 4 s (48 k-points, 2 steps) to 12 s (80 k-points, 9 steps) on 4 vCPUs (AMD EPYC), summing to 26 s.", "revPBE single point with band energies, 3 runs (9 atoms, 72 k-points): from 11 s (bands at 15 k-points) to 20 s (bands at 114 k-points) on 4 vCPUs (Intel Xeon), summing to 46 s.", "Together these used 6.5 vCPU-minutes."]}}